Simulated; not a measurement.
{"formula": "CsRb3Hg2Pb2", "space_group": "Pm", "property": "Bader charges", "method": {"name": "r²SCAN, with Bader's analysis of the density", "program": "our DFT code", "known_error": "In our tests on over 100 crystals, our DFT code's and VASP's mean charges of an element differed by 0.01 e in the median, and by about 0.3 e at most, in perchlorates, where our DFT code's match a calculation with all the electrons."}, "notes": ["A Bader charge is not an oxidation state: in a salt it's usually smaller, and in an alloy it also counts how the atoms share the space.", "Our own script averages the atoms' charges, and gives any maximum of the density on a bond between two like atoms of a non-metal or metalloid to those atoms.", "The values leave out spin–orbit coupling.", "The remaining notes are on the crystal's structure and ground state.", "Without spin–orbit coupling, the gap in r²SCAN of a compound of Pb, Bi or Po can be far wider than the real one, as it is in PbTe and Bi₂Te₃."], "structure": {"cell": {"a": 7.101, "b": 7.13, "c": 7.357, "beta": 107.82}, "sites": [["Cs", "1a", 0, 0, 0], ["Rb", "1a", 0.3387, 0, 0.6661], ["Rb", "1b", 0.0308, 0.5, 0.3273], ["Rb", "1b", 0.6843, 0.5, 0.6567], ["Hg", "2c", 0.5206, 0.2505, 0.1592], ["Pb", "1a", 0.7642, 0, 0.4364], ["Pb", "1b", 0.2582, 0.5, 0.8953]], "relaxed_in": "r²SCAN", "starting_structure": "a calculated one from the Open Quantum Materials Database"}, "values": {"mean_charges_e": {"Cs": 0.66, "Rb": 0.7, "Hg": -0.54, "Pb": -0.85}, "mean_basin_volumes_Å3": {"Cs": 45.0, "Rb": 35.5, "Hg": 43.9, "Pb": 57.6}}, "ground_state": {"method": "r²SCAN", "program": "our DFT code", "energy_above_hull_meV_per_atom": 10, "magnetic_order": "none"}, "run_times": {"this_property": ["Our DFT code, r²SCAN single point with Bader charges (8 atoms, 120 k-points): 74 s on 4 vCPUs (Intel Xeon)."]}}